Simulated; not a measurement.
{"formula": "Zr6Co2Sn", "space_group": "Immm", "property": "Bader charges", "method": {"name": "r²SCAN, with Bader's analysis of the density", "program": "our DFT code", "known_error": "In our tests on over 100 crystals, our DFT code's and VASP's mean charges of an element differed by 0.01 e in the median, and by about 0.3 e at most, in perchlorates, where our DFT code's match a calculation with all the electrons."}, "notes": ["Sites are numbered by element in the order of the structure's list, and are given only where an element's atoms differ by 0.05 e or more.", "A Bader charge is not an oxidation state: in a salt it's usually smaller, and in an alloy it also counts how the atoms share the space.", "Our own script averages the atoms' charges, and gives any maximum of the density on a bond between two like atoms of a non-metal or metalloid to those atoms.", "Electrons between the atoms, as in an electride, count as an atom's unless the density has a maximum there.", "The values leave out spin–orbit coupling.", "The remaining notes are on the crystal's structure and ground state.", "r²SCAN puts the magnetic metals Cr, Fe and Co too low in energy beside many of their compounds, so one that has been made can seem unstable, most of all where that element is among its competing phases.", "r²SCAN can give a metal moments that are too large, or that the real one lacks, and can choose the wrong order."], "caution": "The crystal's structure or ground state is in some doubt; see the notes after the results.", "values": {"mean_charges_e": {"Zr": 0.93, "Co": -1.95, "Sn": -1.7}, "charges_of_unlike_sites_e": {"Zr1": 0.74, "Zr2": 0.95, "Zr3": 1.11, "Co1": -1.82, "Co2": -2.08, "Sn1": -1.81, "Sn2": -1.6}, "mean_basin_volumes_Å3": {"Zr": 18.6, "Co": 20.8, "Sn": 30.4}}, "structure": {"cell": {"a": 8.399, "b": 8.716, "c": 10.048}, "sites": [["Zr", "8l", 0, 0.3001, 0.2371], ["Zr", "8m", 0.1853, 0, 0.1722], ["Zr", "8n", 0.3015, 0.3135, 0], ["Co", "4g", 0, 0.1655, 0], ["Co", "4i", 0, 0, 0.3751], ["Sn", "2b", 0, 0.5, 0.5], ["Sn", "2d", 0.5, 0, 0.5]], "relaxed_in": "r²SCAN", "starting_structure": "a calculated one from the Alexandria database"}, "ground_state": {"method": "r²SCAN", "program": "our DFT code", "energy_above_hull_meV_per_atom": 116, "magnetic_order": "ferrimagnetic", "kind_of_order_is_decided_in_this_method": false}, "notes_on_the_results": {"notes": ["The remaining notes are on the crystal's structure and ground state.", "The magnetic order is undecided, since the lowest states are too close to rank with confidence."]}, "run_times": {"this_property": ["Our DFT code, r²SCAN single point with Bader charges (18 atoms, 256 k-points, spin-polarised): 4.5 min on 16 vCPUs (Intel Xeon)."]}}